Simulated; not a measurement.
{"formula": "Mn8O10Cl3", "space_group": "P1", "property": "refractive index and optical absorption", "method": {"name": "r²SCAN+U by independent particles, moved to HSE06's gap, without excitons, local fields, phonons or spin–orbit coupling", "program": "dft", "known_error": "We have no test on magnets, and in our tests on 54 other crystals with direct gaps over 1.2 eV, it missed the refractive index measured below the gap by 3% on average."}, "notes": ["The onsets share the error of HSE06's gap. In our tests on 44 magnetic insulators of 3d metals, HSE06 missed the measured gap, mostly an edge of absorption, by 0.7 eV on average, and was usually too wide.", "The remaining notes are on the crystal's structure and ground state.", "In our tests on oxides of divalent Mn or Ni, the gap in r²SCAN with a U was mostly too narrow, by up to 1.8 eV.", "r²SCAN+U can choose the wrong magnetic order, or give one to a crystal that really has none.", "With a U, an order of the d orbitals can distort a crystal far more than it really does."], "caution": "Some of these results are doubtful; see the notes after them.", "structure": {"cell": {"a": 9.276, "b": 9.276, "c": 9.281, "alpha": 119.69, "beta": 90.46, "gamma": 119.71}, "sites": [["Mn", "1a", 0, 0, 0], ["Mn", "1a", 0.0002, 0.2967, 0.2957], ["Mn", "1a", 0.0004, 0.6486, 0.647], ["Mn", "1a", 0.0042, 0.9997, 0.6421], ["Mn", "1a", 0.0067, 0.2964, 0.6405], ["Mn", "1a", 0.2505, 0.1484, 0.3971], ["Mn", "1a", 0.3472, 0.0001, 0.0048], ["Mn", "1a", 0.3518, 0.0018, 0.6479], ["Mn", "1a", 0.3583, 0.6603, 0.6522], ["Mn", "1a", 0.4979, 0.647, 0.1468], ["Mn", "1a", 0.6432, 0.2971, 0.3002], ["Mn", "1a", 0.6482, 0.2955, 0.6461], ["Mn", "1a", 0.6537, 0.6593, 0.6524], ["Mn", "1a", 0.7504, 0.1483, 0.8972], ["Mn", "1a", 0.9942, 0.6388, 0.2905], ["Mn", "1a", 0.9949, 0.6356, 0.9929], ["O", "1a", 0.0877, 0.8222, 0.2337], ["O", "1a", 0.0957, 0.8438, 0.949], ["O", "1a", 0.0973, 0.1497, 0.2448], ["O", "1a", 0.1005, 0.8446, 0.5409], ["O", "1a", 0.1033, 0.1468, 0.5438], ["O", "1a", 0.1073, 0.4536, 0.5463], ["O", "1a", 0.3016, 0.8559, 0.7536], ["O", "1a", 0.3979, 0.1488, 0.2509], ["O", "1a", 0.404, 0.1496, 0.551], ["O", "1a", 0.4131, 0.4744, 0.5596], ["O", "1a", 0.588, 0.1482, 0.0598], ["O", "1a", 0.5961, 0.1485, 0.7439], ["O", "1a", 0.6035, 0.8554, 0.7506], ["O", "1a", 0.6992, 0.4534, 0.5521], ["O", "1a", 0.8948, 0.442, 0.3452], ["O", "1a", 0.8964, 0.4416, 0.0451], ["O", "1a", 0.8997, 0.4412, 0.7413], ["O", "1a", 0.9037, 0.1486, 0.0517], ["O", "1a", 0.9051, 0.8556, 0.7488], ["O", "1a", 0.9139, 0.1496, 0.7349], ["Cl", "1a", 0.3037, 0.6478, 0.9505], ["Cl", "1a", 0.3054, 0.2566, 0.9533], ["Cl", "1a", 0.3054, 0.6509, 0.3457], ["Cl", "1a", 0.6967, 0.0419, 0.3442], ["Cl", "1a", 0.6975, 0.6488, 0.9501], ["Cl", "1a", 0.6987, 0.6506, 0.3445]], "relaxed_in": "r²SCAN+U (U = 1.7 eV on Mn)", "starting_structure": "a measured one from the Crystallography Open Database"}, "values": {"refractive_index_at_long_wavelengths": 2.11, "electronic_permittivity": 4.45, "refractive_index_at_589_nm": 2.21, "refractive_index_at_589_nm_by_polarisation": {"nearly perpendicular to the bc plane": 2.18, "at 7° from c": 2.22, "at 24° from b": 2.23}, "birefringence_at_long_wavelengths": 0.027, "birefringence_at_589_nm": 0.053, "abbe_number": null, "onset_of_direct_absorption_at_1_per_μm_eV": 2.52, "onset_above_band_gap_eV": 0.01, "onset_of_direct_absorption_at_10_per_μm_eV": 3.63, "direct_absorption_at_589_nm_per_μm": 0, "efficiency_of_an_ideal_solar_cell_0.5_μm_thick_by_direct_absorption_percent": 9.7}, "ground_state": {"method": "r²SCAN+U", "program": "dft", "energy_above_hull_meV_per_atom": 0, "magnetic_order": "antiferromagnetic"}, "notes_on_the_results": {"notes": ["Every transition is moved up by 1.37 eV, which makes the least direct gap 2.51 eV, as in HSE06. That is also its band gap.", "The transition across r²SCAN+U's least direct gap is forbidden or nearly so: its Kane energy 2|p|²/m is under 0.01 eV. The first transition at that point whose mean Kane energy is 1 eV or more lies 2.96 eV higher.", "The polarisations' onsets lie close together: their spread, from where one reaches 1 per μm to where all do, is 0.08 eV.", "Up to 10 eV, the mean ε₂, smoothed by 0.1 eV, has peaks of 0.49 at 2.9 eV, 1.5 at 3.8 eV and 5.9 at 6.3 eV.", "The mean index rises by 0.1817 from 656 to 486 nm, for an Abbe number of 6.7, which doesn't count, since the crystal absorbs at or near those wavelengths.", "Sunlight (AM1.5G) offers 6.1 mA/cm² above the band gap of 2.51 eV, of which a film 500 nm thick on a mirror, with no reflection at its front, absorbs 4.8. With only the radiative loss of a perfect absorber with that gap, a film's efficiency would be 9.7%. That is as uncertain as the absorption near the edge.", "The shift exceeds the gap that it corrects, so the strength of the absorption near the edge is uncertain. Where that absorption is strong, the index is uncertain too, even at long wavelengths. In a magnet one shift for all transitions is crude, and those within an ion's own shell, which colour many such crystals, are missing.", "The remaining notes are on the crystal's structure and ground state.", "The crystal's structure is within 0.1 Å of space group I422.", "The crystal's relaxation began in space group I4/mmm with 42 atoms in the primitive cell, and didn't keep that symmetry."]}, "run_times": {"this_property": ["HSE06 single point with band energies (84 atoms, 4 k-points, bands at 3 k-points, spin-polarised): 4.8 min on 32 vCPUs (AMD EPYC).", "r²SCAN+U single point with independent-particle optics (84 atoms, 32 k-points, 806 bands, k·p interpolation between the k-points, spin-polarised): 12 min on 32 vCPUs (AMD EPYC).", "r²SCAN+U single point with independent-particle optics (84 atoms, 32 k-points, 1 k-point for the optics, 265 empty bands, spin-polarised): 14 min on 32 vCPUs (AMD EPYC).", "Together these used 16 vCPU-hours."]}}